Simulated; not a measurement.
{"formula": "Mg2ZnS3", "space_group": "Cc", "property": "point defect", "of": {"defect": "S vacancy", "site": ["S", "4a", 0.3816, 0.0777, 0.1346]}, "method": {"name": "DD-RSH-CAM supercell at one k-point, with the atoms held where r²SCAN left them after a search in PBEsol, and corrected for its size", "program": "VASP 6.6.1, with our DFT code for the band gap and the permittivities, and pydefect 0.10.1 for the correction", "known_error": "Seven anion vacancies' levels were 0.2 eV from measured ones on average."}, "notes": ["Charges from +2 to −2 were calculated, in a supercell of 48 atoms whose images lie 10.4 Å apart. There, at one mean-value k-point, away from Γ, VASP relaxed 15 defect structures with PBEsol, and then, with r²SCAN, the best at each charge that the defect held. A relaxation stops, often at its first step in the second functional, once it is predicted to gain under 4 meV more in the first or 8 meV in the second, and that gain is counted. One that runs out of steps may have up to 50 meV left. The size correction (after Kumagai and Oba) uses a static permittivity of 7.0. Of three sites it is on the one that is lowest at a charge of +2, by 0.28 and 0.30 eV in PBEsol. Its other charges were started only there, and on another site its levels may differ.", "The remaining notes are on the crystal's structure and ground state.", "The gap in r²SCAN is typically 20 to 30% too narrow, by our tests."], "caution": "Some of these results are doubtful; see the notes after them.", "structure": {"cell": {"a": 6.821, "b": 11.833, "c": 6.811, "beta": 109.32}, "sites": [["Mg", "4a", 0, 0.0836, 0], ["Mg", "4a", 0.001, 0.2529, 0.5003], ["Zn", "4a", 0.0017, 0.4187, 0.0016], ["S", "4a", 0.3662, 0.4156, 0.1202], ["S", "4a", 0.3795, 0.2439, 0.6211], ["S", "4a", 0.3816, 0.0777, 0.1346]], "relaxed_in": "r²SCAN", "starting_structure": "a calculated one from the Alexandria database"}, "values": {"host_band_gap_eV": 5.05, "stable_charges": [2, 0, -1, -2], "transition_levels": [{"charges": "+2/0", "above_valence_band_eV": 2.83, "below_conduction_band_eV": 2.22}, {"charges": "0/-1", "above_valence_band_eV": 4.48, "below_conduction_band_eV": 0.57}, {"charges": "-1/-2", "above_valence_band_eV": 4.72, "below_conduction_band_eV": 0.33}]}, "ground_state": {"method": "r²SCAN", "program": "our DFT code", "energy_above_hull_meV_per_atom": 31, "magnetic_order": "none"}, "notes_on_the_results": {"notes": ["VASP then ran DD-RSH-CAM on five of the defect's structures and on the perfect cell, with the atoms held. Those are the states that were stable in r²SCAN or might become so, and the hybrid hasn't tested any other charge. The valence-band top is the perfect cell's highest level, moved by r²SCAN's step from its k-point to the true top, and the gap of 5.0 eV is DD-RSH-CAM's by our DFT code. DD-RSH-CAM's share of exact exchange falls from 100% at short range to 24% at long range, which is the inverse of the crystal's electronic permittivity, and is half way between at 0.4 Å.", "As the Fermi level rises through the gap, the defect's charge goes from +2 to 0, then −1, then −2. (+2/0) lies 2.83 eV above the valence-band top and 2.22 eV below the conduction-band bottom. It takes more than one electron at once (negative U), and there the charge +1 lies 0.10 eV higher. (0/−1) lies 4.48 eV above the valence-band top and 0.57 eV below the conduction-band bottom. (−1/−2) lies 4.72 eV above the valence-band top and 0.33 eV below the conduction-band bottom.", "Counting from the valence-band top, the study from r²SCAN's energies, in HSE06's gap of 4.1 eV, has (+2/0) at 2.20 eV; (0/−1) at 3.72 eV; (−1/−2) at 3.97 eV. That puts (+2/0) 1.90 eV, (0/−1) 0.38 eV and (−1/−2) 0.13 eV below HSE06's conduction-band bottom.", "At a charge of +2, its 2 nearest Zn (at first 2.35 Å away) move about 0.65 Å outwards, and its 2 nearest Mg (at first 2.45 Å away) move about 0.6 Å outwards. At a charge of 0, its 2 nearest Zn (at first 2.35 Å away) move about 0.4 Å inwards, and its 2 nearest Mg (at first 2.45 Å away) move about 0.15 Å inwards. At a charge of −1, with one unpaired electron and 55% of the atoms' spin on two Zn, its 2 nearest Zn (at first 2.35 Å away) move about 0.4 Å inwards, and its 2 nearest Mg (at first 2.45 Å away) move about 0.4 Å inwards. At a charge of −2, its 2 nearest Zn (at first 2.35 Å away) move about 0.45 Å inwards, and its 2 nearest Mg (at first 2.45 Å away) move about 0.35 Å inwards.", "The charge −1 is stable by only 0.12 eV, which is within this method's error, so it may not be stable at all."]}, "run_times": {"this_property": ["Our DFT code, r²SCAN DFPT permittivity and Born charges with their ground state (12 atoms, 36 k-points, further k-points of its own for the field's response): 20 s on 16 vCPUs (AMD EPYC).", "Our DFT code, RPA@r²SCAN dielectric matrix at one q-point with its ground state (12 atoms, 3 k-points, 1,082 empty bands, 150 eV screening cutoff): 29 s on 16 vCPUs (AMD EPYC).", "Our DFT code, DD-RSH-CAM single point (12 atoms, 3×3×3 k-mesh): 61 s on 16 vCPUs (Intel Xeon).", "Our DFT code, DD-RSH-CAM's screened stand-in single point with band energies (12 atoms, 3×3×3 k-mesh, bands at 2 k-points): 72 s on 16 vCPUs (AMD EPYC).", "Our DFT code, r²SCAN single point (12 atoms, 36 k-points): 10 s on 4 vCPUs (Intel Xeon Platinum 8488C).", "Our DFT code, HSE06 single point with band energies (12 atoms, 3×3×3 k-mesh, bands at 2 k-points): 57 s on 16 vCPUs (AMD EPYC).", "Our DFT code, r²SCAN single point with band energies (12 atoms, 80 k-points, bands at 4 k-points): 16 s on 4 vCPUs (Intel Xeon 6975P-C).", "Our DFT code, r²SCAN DFPT Γ-point phonons, permittivity and Born charges with their ground state (12 atoms, 36 k-points, further k-points of its own for the field's response): 44 s on 16 vCPUs (AMD EPYC).", "pydefect, finite-size charge corrections, 20 runs: 2 to 3 s each on 4 vCPUs, summing to 41 s.", "Its runs, timed or not, include those on the perfect crystal, and the semilocal search for the defect's structures."]}}